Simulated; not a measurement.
{"formula": "SnO2", "space_group": "P4_2/mnm", "property": "lattice thermal conductivity", "of": {"temperature_K": 300}, "method": {"name": "the phonons' Boltzmann equation with three-phonon, four-phonon and isotope scattering, and wave-like tunnelling between branches, on forces from r²SCAN", "program": "The DFT code, phono3py 4.13 and FourPhonon 1.3, with our own scripts for the force constants", "known_error": "In our test of r²SCAN near 300 K on 44 crystals that are bonded in three dimensions, it lay typically 13% above single crystals' measured values and 50% above polycrystals', and one in ten was off by a factor of 2."}, "notes": ["The conductivity is a mean over directions, for the perfect lattice as it is at 0 K, whether or not that survives to this temperature.", "The force constants were fitted to the forces in 108 randomly displaced supercells, with Born charges found by perturbation theory with r²SCAN.", "The strongest bonds set the cubic forces' share, which says little of a loosely held atom.", "The carriers' medians are weighted by the heat that each mode carries, and that of the free path needn't be the product of the other two. These medians follow whichever modes still carry the heat, so more scattering can raise them.", "Branches are counted from the lowest at each wavevector.", "The phonons' mesh has 2,057 wavevectors, and a listed mode's share of the heat is that of all its equivalent wavevectors together. The modes nearest Γ also stand for the longer waves that the mesh misses, so their shares, and those of the lowest frequencies, depend on the mesh.", "The grains' walls are taken to scatter every phonon.", "Wavevectors q are in the reciprocal axes of the conventional cell.", "The values leave out spin–orbit coupling.", "The remaining notes are on the crystal's structure and ground state.", "The gap of an oxide of Zn, Cd, In or tetravalent Sn in r²SCAN is often half the real one."], "structure": {"cell": {"a": 4.76, "c": 3.201}, "sites": [["Sn", "2a", 0, 0, 0], ["O", "4f", 0.3059, 0.3059, 0]], "relaxed_in": "r²SCAN", "starting_structure": "a measured one from the Crystallography Open Database"}, "values": {"conductivity_W_per_m_K": 46, "conductivity_by_axis_W_per_m_K": {"a": 39, "b": 39, "c": 60}, "isotopically_pure_conductivity_W_per_m_K": 49, "conductivity_in_100_nm_grains_W_per_m_K": 24, "lattice_thermal_diffusivity_mm2_per_s": 18, "isochoric_heat_capacity_MJ_per_m3_K": 2.54, "heat_carriers": {"median_free_path_nm": 80, "median_speed_km_per_s": 3.7, "median_lifetime_ps": 19, "percent_of_heat_capacity_that_carries_half_the_heat": 2.8}, "frequency_below_which_heat_is_carried_cm-1": {"50%": 104, "90%": 232}, "percent_of_heat_by_frequency_cm-1": {"0 to 50": 22, "50 to 100": 25, "100 to 150": 24, "150 to 200": 15, "200 to 250": 6, "250 to 300": 5, "over 300": 3}, "percent_of_heat_by_branch": {"1": 29, "2": 22, "3": 24, "4": 8, "5": 6, "6": 3, "7 to 18": 8}, "modes_that_carry_the_most_heat": [{"branch": 3, "at": "q = (1/11, 0, 1/17)", "equivalent_wavevectors": 8, "frequency_cm-1": 63, "speed_km_per_s": 7.2, "lifetime_ps": 81, "percent_of_heat": 3.2}, {"branch": 1, "at": "q = (1/11, 0, 0)", "equivalent_wavevectors": 4, "frequency_cm-1": 24, "speed_km_per_s": 3.7, "lifetime_ps": 400, "percent_of_heat": 2.5}, {"branch": 3, "at": "q = (0, 0, 1/17)", "equivalent_wavevectors": 2, "frequency_cm-1": 48, "speed_km_per_s": 7.8, "lifetime_ps": 190, "percent_of_heat": 2.5}, {"branch": 1, "at": "q = (1/11, 0, 1/17)", "equivalent_wavevectors": 8, "frequency_cm-1": 31, "speed_km_per_s": 3.5, "lifetime_ps": 230, "percent_of_heat": 2.2}, {"branch": 3, "at": "q = (1/11, 0, 0)", "equivalent_wavevectors": 4, "frequency_cm-1": 39, "speed_km_per_s": 6.0, "lifetime_ps": 130, "percent_of_heat": 2.1}, {"branch": 1, "at": "q = (2/11, 1/11, 1/17)", "equivalent_wavevectors": 16, "frequency_cm-1": 49, "speed_km_per_s": 4.0, "lifetime_ps": 68, "percent_of_heat": 1.2}, {"branch": 2, "at": "q = (1/11, 1/11, 1/17)", "equivalent_wavevectors": 8, "frequency_cm-1": 48, "speed_km_per_s": 4.4, "lifetime_ps": 90, "percent_of_heat": 1.2}, {"branch": 1, "at": "q = (2/11, 1/11, 0)", "equivalent_wavevectors": 8, "frequency_cm-1": 47, "speed_km_per_s": 5.8, "lifetime_ps": 59, "percent_of_heat": 1.2}], "heat_capacity_weighted_anharmonic_linewidth_percent_of_frequency": 0.67, "cubic_forces_at_classical_thermal_displacements_percent_of_harmonic": 13, "four_phonon_percent_of_heat_carrying_phonons_scattering": 4, "tunnelling_percent_of_conductivity": 0}, "measured": ["The measured thermal conductivity of the lattice is 98 W/(m K), along c, at 300 K, on a single crystal, the higher of two values, the other being 55 (quoted by Toher et al., arXiv:1407.7789, 2014).", "Defects scatter too, so a real sample's value tends to lie below a perfect crystal's.", "Measured: thermal conductivity 30.3 W/(m K) (ceramic, 311 K, 98% SnO2, bulk density 6.62 g/cm3).", "Measured: thermal conductivity 55 W/(m K) (rutile, in the basal plane).", "Measured: thermal conductivity 98 W/(m K) (along c, 300 K).", "Measured: thermal conductivity 51.4 W/(m K) (tetragonal, single crystal, along c, 298 K, laser flash)."], "ground_state": {"method": "r²SCAN", "program": "dft", "energy_above_hull_meV_per_atom": 0, "magnetic_order": "none"}, "notes_on_the_results": {"notes": ["The conductivity would be 4% higher without four-phonon scattering, and 1% higher in the relaxation-time approximation.", "Our own correction for the longest sound waves, which phono3py's mesh samples poorly, gives 9% of the conductivity.", "A separate calculation of its harmonic spectrum, by frozen waves, found no imaginary mode at its own wavevectors."]}, "run_times": {"this_property": ["Drawing of randomly displaced supercells: 1 s on 4 vCPUs (AMD EPYC).", "r²SCAN single point, 110 runs: from 8 s (18 atoms, 3×3×3 k-mesh) to 47 s (30 atoms, 20 k-points) on 4 vCPUs, summing to 40 min.", "r²SCAN single point, 2 runs (30 atoms, 36 k-points): 13 to 17 s each on 16 vCPUs.", "r²SCAN DFPT permittivity and Born charges with their ground state (6 atoms, 192 k-points, 768-point k-mesh for the field's response in a reduced basis): 2.8 min on 4 vCPUs (Intel Xeon).", "phono3py and FourPhonon, phonon Boltzmann transport with three-phonon scattering and randomly sampled four-phonon processes, after a fit of force constants to given forces (6 atoms, 2,057 three-phonon q-points): 5.6 min on 16 vCPUs (AMD EPYC).", "Together these used 4.5 vCPU-hours."]}}